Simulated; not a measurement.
{"formula": "ScVTe2O8", "space_group": "P2_1/c", "property": "point defect", "of": {"defect": "Co on Sc's site"}, "method": {"name": "r²SCAN+rVV10 supercell at one k-point, searched from several starting structures in PBEsol, corrected for its size, and set against HSE06's band edges", "program": "VASP 6.6.1, with our DFT code for the band edges and the permittivity, and pydefect 0.10.1 for the correction", "known_error": "Twenty-nine levels of Ti to Cu, nearly all in tetrahedral semiconductors, were 0.2 eV from measured ones on average, but both in gaps of over 3.5 eV were 0.8 too high; formation energies were 0.5 eV off for Schottky and Frenkel pairs, nearly all in halides, and a like calculation of neutral oxygen vacancies was 0.8 eV off."}, "notes": ["Charges from +4 to −2 were calculated, in a supercell of 96 atoms whose images lie 9.3 Å apart. There, at one mean-value k-point, away from Γ, VASP relaxed 34 defect structures with PBEsol, and then, with r²SCAN+rVV10, the best at each charge that the defect held. A relaxation stops, often at its first step in the second functional, once it is predicted to gain under 4 meV more in the first or 8 meV in the second, and that gain is counted. One that runs out of steps may have up to 50 meV left. The size correction (after Kumagai and Oba) uses a static permittivity of 14 to 26 by axis.", "An electron that might trap itself beside it wasn't sought. Only the nearest neighbours are listed, so longer bonds may be left out.", "The remaining notes are on the crystal's structure and ground state.", "In our tests on thirteen oxides of pentavalent V, the gap in r²SCAN was from 13% narrower than the measured one to 30% wider, and more often wider."], "caution": "Some of these results are doubtful; see the notes after them.", "values": {"stable_charges": null, "transition_levels": null, "formation_energy_with_fermi_level_at_valence_band_top_eV": null, "formation_energy_with_fermi_level_in_mid_gap_eV": null}, "structure": {"cell": {"a": 7.786, "b": 5.072, "c": 17.851, "beta": 112.03}, "sites": [["Sc", "4e", 0.0205, 0.2278, 0.1745], ["V", "4e", 0.2891, 0.2091, 0.4273], ["Te", "4e", 0.2059, 0.6551, 0.0663], ["Te", "4e", 0.3505, 0.7389, 0.2798], ["O", "4e", 0.0309, 0.0986, 0.5708], ["O", "4e", 0.1043, 0.0877, 0.904], ["O", "4e", 0.1152, 0.5641, 0.2521], ["O", "4e", 0.2426, 0.5656, 0.8614], ["O", "4e", 0.2621, 0.0359, 0.2156], ["O", "4e", 0.3424, 0.0926, 0.5295], ["O", "4e", 0.3633, 0.5705, 0.1763], ["O", "4e", 0.46, 0.1262, 0.919]], "relaxed_in": "r²SCAN+rVV10", "starting_structure": "a calculated one from the Materials Project"}, "ground_state": {"method": "r²SCAN+rVV10", "program": "our DFT code", "energy_above_hull_meV_per_atom": 0, "magnetic_order": "none"}, "notes_on_the_results": {"notes": ["The band edges are HSE06's, by our DFT code, 4.0 eV apart. Aligned by the mean electrostatic potential, HSE06's valence-band top lies 0.52 eV below r²SCAN+rVV10's, and its conduction-band bottom 0.50 eV above r²SCAN+rVV10's, whose gap is 2.97 eV with the supercell's settings. These values leave out spin–orbit coupling, which hardly changes the ground state's gap. Unless it is said below, a deep level stays put while those edges move, so its depth changes by that edge's shift.", "The defect's levels aren't settled, since at a charge of −2 a run didn't finish or didn't settle, and at a charge of +4 the whole cell rearranged. Started from the same rearrangement, the perfect supercell gains nothing that matters in PBEsol, so the rearrangement is the defect's own, and reaches too far for this cell.", "The study goes on without counting those runs of the defect, so none of the numbers below is settled. That leaves no calculated state at a charge of +4, though one there may be stable. It may lie far lower, so any formation energy below may be far too high, and any charge beyond those that were calculated is a guess. As the Fermi level rises through the gap, the defect's charge goes from +3 to +2, then 0, then −1. (+3/+2) lies 0.85 eV above the valence-band top and 3.14 eV below the conduction-band bottom. (+2/0) lies 1.13 eV above the valence-band top and 2.87 eV below the conduction-band bottom. It takes more than one electron at once, but there the charge +1 lies 0.10 eV higher, so near that a negative U isn't shown. (0/−1) lies 2.08 eV above the valence-band top and 1.91 eV below the conduction-band bottom.", "At a charge of 0, with four unpaired electrons and 79% of the atoms' spin on one Co, it has 6 O at 1.80 to 2.19 Å, where Sc had 6 O at 2.00 to 2.17 Å. At a charge of −1, with three unpaired electrons and 91% of the atoms' spin on one Co, it has 6 O at 1.96 to 2.23 Å, where Sc had 6 O at 2.00 to 2.17 Å. At a charge of +2, with four unpaired electrons and 78% of the atoms' spin on one Co, it has 6 O at 1.78 to 2.19 Å, where Sc had 6 O at 2.00 to 2.17 Å, and 2 O atoms have moved 0.9 Å off their sites. At a charge of +3, with one unpaired electron and 70% of the atoms' spin on one Co, it has 6 O at 1.79 to 2.02 Å, where Sc had 6 O at 2.00 to 2.17 Å, and 2 O atoms have moved 0.9 to 1.0 Å off their sites.", "Formation energy, not settled: 0.60 eV with the Fermi level in mid-gap (−2.51 eV at the valence-band top and −1.32 eV at the conduction-band bottom), under the conditions of growth that favour the defect most, with chemical potentials, counted from the elements at 0 K, of −1.82 eV for Co and −8.62 eV for Sc, in equilibrium with O₂ gas at 1000 K and 1 bar, solid TeO₂ from the Materials Project, solid Co₃O₄ from the Materials Project and solid CoV₂Te₂O₁₀ (structure by analogy). Where the energy is below zero, the defect would form until it had moved the Fermi level.", "At a charge of −1 the defect can capture a hole from the valence-band top, which frees 2.08 eV. Its luminescence isn't settled, since its levels aren't, so these numbers are only for information. The atoms then move, by 2.3 amu^½ Å in mass-weighted distance, and give 0.73 eV to phonons, so the emission peaks at 1.35 eV. Of that relaxation, 0.23 eV is the correction for the cell's size, mostly for the ions' polarisation beyond it. The motion and its forces are only those within the cell. By the forces that set off that motion, the phonons' mean energy is 74 meV, and so the Huang–Rhys factor is 10.0. That makes the band 0.55 eV wide at half its height in the cold, and 0.58 eV at 300 K. The two states' parabolas cross 0.62 eV up, which is the classical barrier to capture without light. Any error in HSE06's gap passes into these energies.", "At a charge of +4 and −2 at least one starting structure didn't settle, or rearranged the whole cell, and is left out. Where Co has a partly filled d or f shell, its levels are less sure, since r²SCAN misplaces such a shell. The spin isn't settled, since with no unpaired electrons the charge of +2 lies only about 0.02 eV higher than with four; and with no unpaired electrons the charge of 0 lies only about 0.02 eV higher than with four.", "These further numbers aren't settled. A state at a charge of +4 isn't counted, since the whole cell rearranged. If it is counted, then by r²SCAN+rVV10's own states, at +4, +3, +2, +1, 0, −1 and −2, (+4/+3) lies 0.02 eV above the valence-band top."]}, "run_times": {"this_property": ["Our DFT code, r²SCAN single point, 2 runs (48 atoms): 14 s (18 k-points) and 27 s (70 k-points) on 16 vCPUs (AMD EPYC).", "Our DFT code, r²SCAN single point with band energies, 3 runs (48 atoms, 18 k-points): from 30 s (bands at 42 k-points) to 32 s (bands at 33 k-points) on 16 vCPUs (AMD EPYC), summing to 92 s.", "Our DFT code, HSE06 single point with band energies (48 atoms, 8 k-points, bands at 4 k-points): 4.1 min on 16 vCPUs (AMD EPYC).", "Our DFT code, r²SCAN single point with band energies (48 atoms, 32 k-points, bands at 4 k-points): 28 s on 16 vCPUs (Intel Xeon).", "Our DFT code, r²SCAN DFPT Γ-point phonons, permittivity and Born charges with their ground state (48 atoms, 18 k-points, further k-points of its own for the field's response): 5.2 min on 16 vCPUs (Intel Xeon).", "pydefect, finite-size charge corrections, 38 runs: 2 to 4 s each on 4 vCPUs (AMD EPYC), summing to 1.7 min.", "Its runs, timed or not, include those on the perfect crystal, and any on an element, but not those behind its hull of competing phases."]}}